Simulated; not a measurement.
{"formula": "Li3IBr2", "space_group": "Imm2", "property": "effective masses", "method": {"name": "r²SCAN+rVV10 without spin–orbit coupling or phonons, as the bare bands' conductivity masses, averaged over each edge's carriers at 300 K", "program": "The DFT code and BoltzTraP2 26.3.1", "known_error": "In our tests against HSE06 with spin–orbit coupling, r²SCAN's mean masses were 8% off for the electrons of 12 semiconductors and 13% off for the holes of nine, which were mostly too light."}, "notes": ["A carrier's mass is the harmonic mean over directions.", "The distance to the next band is the least at one k-point, among the states within 0.1 eV of the edge.", "Spin–orbit coupling on its heavy atoms can change the masses markedly.", "Coordinates of k are in the reciprocal axes of the conventional cell.", "The remaining notes are on the crystal's structure and ground state.", "The gap of a halide in r²SCAN+rVV10 is typically 25 to 35% too narrow, by our tests.", "With spin–orbit coupling a gap in r²SCAN+rVV10 is usually too narrow, so it needn't be nearer the real one than the gap without."], "caution": "Some of these results are doubtful; see the notes after them.", "values": {"electron_mass_mₑ": 0.4, "electron_masses_by_direction_mₑ": {"along c": 0.38, "along b": 0.4, "along a": 0.42}, "electron_density_of_states_mass_mₑ": 0.39, "effective_density_of_conduction_states_at_300_K_per_cm3": 6.2e+18, "conduction_bottom_at": "Γ", "distance_to_the_next_conduction_band_eV": 1.23, "hole_mass_mₑ": 1.2, "hole_masses_by_direction_mₑ": {"along a": 0.44, "along c": 6.7, "along b": 23}, "hole_density_of_states_mass_mₑ": 3.1, "effective_density_of_valence_states_at_300_K_per_cm3": 1.4e+20, "valence_top_at": "zone-boundary point k = (0, 1, 0)", "distance_to_the_next_valence_band_eV": 0.36}, "structure": {"cell": {"a": 4.258, "b": 12.755, "c": 5.926}, "sites": [["Li", "2a", 0, 0, 0], ["Li", "4d", 0, 0.3225, 0.0513], ["I", "2b", 0, 0.5, 0.7869], ["Br", "4d", 0, 0.1697, 0.7826]], "relaxed_in": "r²SCAN+rVV10", "starting_structure": "a calculated one from the Alexandria database"}, "ground_state": {"method": "r²SCAN+rVV10", "program": "dft", "energy_above_hull_meV_per_atom": 17, "magnetic_order": "none"}, "notes_on_the_results": {"notes": ["With spin–orbit coupling the valence top is at Γ, so the holes' masses may differ from these."]}, "run_times": {"this_property": ["r²SCAN+rVV10 single point with band energies, 2 runs (6 atoms, 64 k-points): 9 s (bands at 31 k-points) and 13 s (bands at 65 k-points) on 4 vCPUs (Intel Xeon).", "r²SCAN+rVV10 single point with band energies, 4 runs (6 atoms, 64 k-points): from 4 s (bands at 186 k-points) to 9 s (bands at 247 k-points) on 16 vCPUs, summing to 29 s.", "BoltzTraP2, band interpolation and Boltzmann transport (6 atoms, 4 bands, 497 irreducible k-points): 24 s on 4 vCPUs (AMD EPYC).", "Together these used 11 vCPU-minutes."]}}